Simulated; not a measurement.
{"formula": "In3AsSe6", "space_group": "P-1", "property": "self-trapping of a carrier as a small polaron", "of": {"carrier": "hole"}, "method": {"name": "r²SCAN+rVV10 supercell at one k-point, searched from several distortions in PBEsol, with the carrier's self-interaction avoided by taking its energy from an orbital of the distorted, neutral cell and its forces from a run with a twentieth of it", "program": "VASP 6.6.1, with our DFT code for the permittivities", "known_error": "In 34 cases in oxides and halides, of which only three were free holes, it agreed with measurement on whether a carrier traps itself."}, "notes": ["Only a few of the crystal's bonds and sites were distorted, so a trap elsewhere isn't ruled out."], "caution": "The crystal's structure or ground state is in some doubt; see the notes after the results.", "structure": {"cell": {"a": 4.043, "b": 11.41, "c": 12.851, "alpha": 108.5, "beta": 92.4, "gamma": 102.27}, "sites": [["In", "2i", 0.0411, 0.1721, 0.1185], ["In", "2i", 0.2369, 0.6769, 0.2775], ["In", "2i", 0.347, 0.6409, 0.6429], ["As", "2i", 0.1261, 0.0899, 0.7663], ["Se", "2i", 0.0459, 0.192, 0.3383], ["Se", "2i", 0.2651, 0.5461, 0.4054], ["Se", "2i", 0.2572, 0.9506, 0.0939], ["Se", "2i", 0.2898, 0.3358, 0.8579], ["Se", "2i", 0.2704, 0.9144, 0.3806], ["Se", "2i", 0.3694, 0.6657, 0.8599]], "relaxed_in": "r²SCAN+rVV10", "starting_structure": "a calculated one from the Alexandria database"}, "values": {"trapping_energy_eV": 0.0}, "ground_state": {"method": "r²SCAN+rVV10", "program": "our DFT code", "energy_above_hull_meV_per_atom": 35, "magnetic_order": "none"}, "notes_on_the_results": {"notes": ["The supercell has 60 atoms, and its images lie 12.1 Å apart. In that cell, at one mean-value k-point, away from Γ, VASP relaxed six starting distortions with PBEsol, in which none bound the hole, and then the likeliest of them with r²SCAN+rVV10. In r²SCAN+rVV10, at that k-point, the undistorted cell's highest filled orbital is 77% on Se and 19% on As, counting only what lies within spheres about the atoms.", "No self-trapped hole was found. From the likeliest starting structure it spread too far to count as localised in both functionals, even when the forces that it exerts on the atoms were artificially increased. So the trapping energy is given as 0. A large polaron, wider than the cell, isn't ruled out.", "A starting distortion around a single atom was calculated for Se and As, and for no other element. A lower state may have been missed, since the starting structures covered three of the six sites of Se.", "The remaining notes are on the crystal's structure and ground state.", "The crystal's relaxation moved far from the starting structure.", "The crystal's strongest bonds, judged by their lengths, formed layers before its relaxation, and now form a three-dimensional network.", "At its size, the gap in r²SCAN+rVV10 is typically 20 to 40% too narrow, by our tests, and can be under half the real one."]}, "run_times": {"this_property": ["Our DFT code, r²SCAN single point, 2 runs (20 atoms): 23 s (20 k-points) and 40 s (90 k-points) on 4 vCPUs.", "Our DFT code, r²SCAN single point with band energies, 3 runs (20 atoms, 20 k-points): from 16 s (bands at 30 k-points) to 25 s (bands at 75 k-points) on 16 vCPUs, summing to 66 s.", "Our DFT code, r²SCAN single point with band energies (20 atoms, 20 k-points, bands at 61 k-points): 1.9 min on 4 vCPUs (Intel Xeon Platinum 8488C).", "Our DFT code, r²SCAN DFPT Γ-point phonons, permittivity and Born charges with their ground state (20 atoms, 32 k-points, further k-points of its own for the field's response): 5.3 min on 16 vCPUs (Intel Xeon)."]}}